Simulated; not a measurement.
{"subject": "A step of wet etching: the Si–O bond of Si(SiH₃)₃–OH, attacked in water by HF with H₃O⁺, with 3 further water molecules", "context": "The cluster is a free molecule that stands for one site of silicon, with no lattice to hold it. The etchant is met in acidified HF. Clusters and etchants are crossed systematically, so this needn't be a workable etch, and one step's rate isn't a film's etch rate.", "cluster_smiles": "[SiH3][Si:1]([SiH3])([SiH3])[OH:2]", "etchant_smiles": "[FH:3].[OH3+]", "numbered_atoms": "1 is the centre, 2 leaves it, and 3 or an atom like it attacks. Protons on N, O, S and halogens are free to move, so the names are of the starting forms.", "total_charge": 1, "method": {"search": "A learned potential (OrbMol-v2), with a correction for the solvent that we fitted to DFT, searched at random for the complexes, intermediates and saddles, with protons passing directly or by way of the other molecules. It kept only paths on which the named etchant breaks the named bond, though a water may bind the centre too, and which leave the cluster's other bonds whole. So an attack by another of the molecules, on another bond or on a capping group may be faster. Most of that search ran on a quicker network that we taught to copy the potential, which then refined the lowest. All structures are closed shells, so no path by way of radicals, or of the solid's own electrons and holes, was searched.", "structures_and_vibrations": "B3LYP-D4 in PySCF, in a C-PCM continuum of water with SMD's radii (but at least 2 Å for metals), then converged the lowest candidates, followed each saddle downhill to both its ends by relaxations in short steps, and gave the vibrations, by differences of its forces. Its basis is def2-SVP on H to F, and def2-TZVP on heavier atoms without the main groups' f functions, with diffuse functions on N, chalcogens and halogens. Every structure, vibration and energy here is from DFT or beyond. ", "energies": "Final energies are single points by PySCF, in the def2-TZVPD basis with density fitting, in SMD's continuum of water at 25 °C, with SMD18's radii for Br and I and at least 2 Å for each metal. Elements past Kr have def2's scalar-relativistic core potentials, and there is no other relativity, no spin–orbit coupling and no counterpoise correction. The second continuum is C-PCM, with 1.2 times the van der Waals radii (1.32 Å for H, and at least 2.4 Å for metals) and no surface tensions. The values in a vacuum are on the same structures. There most ions with two or more negative charges don't bind their last electrons, which only the basis holds in. CCSD(T) is a composite estimate of its basis limit in a vacuum, with ωB97M-V's solvation energy added: Hartree–Fock in quadruple zeta, MP2's correlation extrapolated from triple and quadruple zeta (both by PySCF), and Psi4's DLPNO-CCSD(T) less its local MP2 in triple zeta, with its normal cut-offs, but for a tight one on pairs and looser ones on triples. The bases are jun-cc-pV(n+d)Z for H, B to F and Al to Cl, cc-pwCVnZ for the d block, and aug-cc-pwCVnZ less its highest diffuse shell for the heavier p block, with core potentials from Cu on. The d block's outer cores and the heavier p block's d shells are correlated, and other cores are frozen. On 14 small reactions of ours, the local approximation was 0.014 eV (0.6% of their mean size) from canonical CCSD(T) on average, and at most 0.04 eV (3%), and bound every complex a little too weakly.", "charges_and_bond_orders": "Charges, Wiberg's bond orders (both in intrinsic atomic orbitals) and frontier levels are ωB97M-V's in SMD. Atoms are numbered by their lines in that point's own structure, and angles are in degrees.", "free_energies": "A free energy adds to each method's energy the zero-point and thermal terms of a rigid rotor and harmonic oscillator, with Grimme's free-rotor entropy for soft modes, at 1 mol/L. Each state is the lowest arrangement that was found for it, with no symmetry number or entropy of conformers, so values are for one bond. Changes of conformer and of hydrogen bonds, the moves of protons away from an intermediate's centre or within the reactants' and products' complexes, and a metal's uptake of water are all taken to be fast.", "barriers_and_rates": "The barrier is the largest rise in free energy along the path, from the separate reactants, their complex, or any intermediate that is reached before that rise's top. B3LYP-D4, with estimated thermal terms, judges which minima off the path are so reached. But where such a minimum seemed deep enough to raise the barrier, and its way in lay within about 30 kJ/mol of that top, ωB97M-V at 25 °C settles it for all methods. Every method's barrier is along the path that is lowest by ωB97M-V, which needn't be its own lowest. Rates are Eyring's, with no tunnelling or recrossing. The continuum is that of pure water at 25 °C at every temperature, which is a rough stand-in for a hot or concentrated bath, and its own entropy is counted in the energy. Bringing molecules together costs a gas's entropy here, so a barrier from the separate reactants probably grows too fast with temperature, by roughly 15 kJ/mol in 100 K, and these rates give no reliable activation energy."}, "known_errors": "These calculations missed their check against measurements, in every method. On 31 measured rates of molecules in water, ωB97M-V's barriers are 13 kJ/mol (17%) off on average, which is over a hundredfold in rate. It orders 49 of 53 clearly different pairs of molecules' rates rightly, but its differences are about as far off as the measured ones are large. Against 19 etch rates of Si, Ge and their compounds, each taken as one site's barrier, it's 27 kJ/mol (30%) off, and orders only 16 of 21 clear pairs rightly, so it doesn't predict selectivities. Its 22 activation energies are 30 kJ/mol (51%) too low on average. No molecule tested an oxidation, fluoride's attack on Si, or any bond of Si or Ge but Si–O, and nothing tested HfO₂, ZrO₂, a low-k film or any III–V compound but AlN. For Si–O bonds, ωB97M-V's barriers are 13 kJ/mol (19%) too high on average for four methylsiloxanes with H₃O⁺ and OH⁻, but 30 (30%) too low against six etch rates of silica. In our own tests, three new searches in place of the one, with an earlier and less thorough way of following them up, moved 102 barriers by 4 kJ/mol (6%) on average, 13 of them by over 10, and by at most 26. Converging and vibrating the structures again in a triple-zeta basis on every atom moved 21 smaller cases' barriers by 1.2 kJ/mol (1.4%) on average, and by at most 4. The forces leave out the grid's response. Adding it, on a finer grid, moved 34 structures' free energies by 0.3 kJ/mol on average (0.4% of a typical barrier), and by at most 3.", "separate_reactants": {"about": "The zero of every level is the cluster alone at 1 mol/L, and the etchant together with its waters at 1 mol/L, each in the continuum. That leaves out the coming together of HF and H₃O⁺ from a dilute bath, whose free energy is +21 kJ/mol by ωB97M-V at 1 mol/L, from three waters round each.", "cluster": {"centre": "Si2", "centre's_charge": 0.52, "centre's_neighbours": [{"atoms": "Si2–O1", "group": "OH, which leaves", "length_ang": 1.682, "bond_order": 0.74, "charge": -0.9, "hydrogen_bonds_accepted": 0}, {"atoms": "Si2–Si3", "group": "SiH₃", "length_ang": 2.348, "bond_order": 0.97, "charge": 0.39, "angle_from_the_leaving_atom": 106}, {"atoms": "Si2–Si4", "group": "SiH₃", "length_ang": 2.355, "bond_order": 0.95, "charge": 0.36, "angle_from_the_leaving_atom": 111}, {"atoms": "Si2–Si5", "group": "SiH₃", "length_ang": 2.355, "bond_order": 0.95, "charge": 0.36, "angle_from_the_leaving_atom": 111}], "highest_filled_eV": -9.275, "lowest_empty_eV": 0.667}, "etchant_with_its_waters": {"molecules": "HF + H₃O⁺ + 3 H₂O", "highest_filled_eV": -12.274, "imaginary_modes_counted_as_real_per_cm": ["30i"]}}, "mechanism": "direct: no adduct of the new group was found to lie on the path", "lowest_path_found": [{"point": "the reactants' complex", "molecules": "Si₄H₁₀O + HF + H₃O⁺ + 3 H₂O", "free_energy_at_25_C_kJ_per_mol": {"ωB97M-V": 26.0, "PBE0-D3(BJ)": 22.3, "r²SCAN-D4": 24.5, "LC-ωPBE-D3(BJ)": 26.3, "ωB97M-V in C-PCM": 28.5}, "energy_without_thermal_terms_by_ωB97M-V_kJ_per_mol": -36.2, "centre": "Si2", "centre's_charge": 0.47, "centre's_neighbours": [{"atoms": "Si2–O5", "group": "OH, which leaves", "length_ang": 1.695, "bond_order": 0.71, "charge": -0.84, "hydrogen_bonds_accepted": 2}, {"atoms": "Si2–Si1", "group": "SiH₃", "length_ang": 2.348, "bond_order": 0.98, "charge": 0.39, "angle_from_the_leaving_atom": 105}, {"atoms": "Si2–Si3", "group": "SiH₃", "length_ang": 2.353, "bond_order": 0.96, "charge": 0.38, "angle_from_the_leaving_atom": 109}, {"atoms": "Si2–Si4", "group": "SiH₃", "length_ang": 2.354, "bond_order": 0.96, "charge": 0.38, "angle_from_the_leaving_atom": 110}]}, {"point": "saddle 1", "what": "Between the two ends of its descents, Si2–F6 forms, Si2–O5 breaks, H21 moves from F6 to O8, H23 moves from O8 to O9 and H25 moves from O7 to O5.", "unstable_mode_per_cm": "147i", "that_mode_mostly_changes": ["Si2–F6", "O7–H25", "O8–H21", "F6–H21", "O5–H25"], "free_energy_at_25_C_kJ_per_mol": {"ωB97M-V": 45.5, "PBE0-D3(BJ)": 54.2, "r²SCAN-D4": 51.9, "LC-ωPBE-D3(BJ)": 47.7, "ωB97M-V in C-PCM": 48.6}, "energy_without_thermal_terms_by_ωB97M-V_kJ_per_mol": -12.9, "centre": "Si2", "centre's_charge": 0.41, "centre's_neighbours": [{"atoms": "Si2–O5", "group": "OH₂, which leaves", "length_ang": 1.821, "bond_order": 0.53, "charge": -0.72, "hydrogen_bonds_accepted": 0}, {"atoms": "Si2–Si1", "group": "SiH₃", "length_ang": 2.347, "bond_order": 0.98, "charge": 0.43, "angle_from_the_leaving_atom": 102}, {"atoms": "Si2–Si3", "group": "SiH₃", "length_ang": 2.348, "bond_order": 0.98, "charge": 0.43, "angle_from_the_leaving_atom": 98}, {"atoms": "Si2–Si4", "group": "SiH₃", "length_ang": 2.35, "bond_order": 0.97, "charge": 0.41, "angle_from_the_leaving_atom": 102}, {"atoms": "Si2–F6", "group": "FH", "length_ang": 2.423, "bond_order": 0.12, "charge": -0.58, "hydrogen_bonds_accepted": 0, "angle_from_the_leaving_atom": 177}], "other_changing_bonds": [{"atoms": "O5–H25", "length_ang": 1.113, "bond_order": 0.52}, {"atoms": "F6–H21", "length_ang": 1.12, "bond_order": 0.43}, {"atoms": "O7–H25", "length_ang": 1.328, "bond_order": 0.31}, {"atoms": "O8–H21", "length_ang": 1.231, "bond_order": 0.4}]}, {"point": "the products' complex", "molecules": "Si₄H₉F + H₃O⁺ + 4 H₂O", "free_energy_at_25_C_kJ_per_mol": {"ωB97M-V": 0.0, "PBE0-D3(BJ)": 9.5, "r²SCAN-D4": 10.8, "LC-ωPBE-D3(BJ)": 6.1, "ωB97M-V in C-PCM": 3.2}, "energy_without_thermal_terms_by_ωB97M-V_kJ_per_mol": -65.6, "centre": "Si2", "centre's_charge": 0.54, "centre's_neighbours": [{"atoms": "Si2–O5", "group": "OH₂, which leaves", "length_ang": 2.904, "bond_order": 0.05, "charge": -0.71, "hydrogen_bonds_accepted": 1}, {"atoms": "Si2–Si1", "group": "SiH₃", "length_ang": 2.356, "bond_order": 0.97, "charge": 0.39}, {"atoms": "Si2–Si3", "group": "SiH₃", "length_ang": 2.356, "bond_order": 0.97, "charge": 0.39}, {"atoms": "Si2–Si4", "group": "SiH₃", "length_ang": 2.355, "bond_order": 0.97, "charge": 0.38}, {"atoms": "Si2–F6", "group": "F", "length_ang": 1.669, "bond_order": 0.56, "charge": -0.61, "hydrogen_bonds_accepted": 0}]}], "barrier": {"at_25_C_kJ_per_mol": {"ωB97M-V": 45.5, "PBE0-D3(BJ)": 54.2, "r²SCAN-D4": 51.9, "LC-ωPBE-D3(BJ)": 47.7, "ωB97M-V in C-PCM": 48.6}, "range_over_the_methods_kJ_per_mol": 8.7, "that_range_as_percent_of_ωB97M-V's_barrier": 19, "by_ωB97M-V_it_runs": "from the separate reactants to saddle 1", "its_parts_by_ωB97M-V_kJ_per_mol": {"energy_in_a_vacuum": -50.5, "the_continuum": 37.6, "zero_point_energy": 4.7, "thermal_enthalpy": 1.2, "minus_T_times_entropy": 52.5}, "the_same_rise_by_the_structures'_B3LYP-D4_kJ_per_mol": 55.8}, "rates": [{"celsius": 25, "barrier_by_ωB97M-V_kJ_per_mol": 45.5, "log10_of_the_rate_per_second_with_1_mol_per_L_of_etchant_with_its_parts_together": {"ωB97M-V": 4.8, "PBE0-D3(BJ)": 3.3, "r²SCAN-D4": 3.7, "LC-ωPBE-D3(BJ)": 4.4, "ωB97M-V in C-PCM": 4.3}}, {"celsius": 80, "barrier_by_ωB97M-V_kJ_per_mol": 55.6, "log10_of_the_rate_per_second_with_1_mol_per_L_of_etchant_with_its_parts_together": {"ωB97M-V": 4.6, "PBE0-D3(BJ)": 3.4, "r²SCAN-D4": 3.7, "LC-ωPBE-D3(BJ)": 4.3, "ωB97M-V in C-PCM": 4.2}}], "net_reaction": {"about": "That bond's reaction with the neutral reagent, between separate molecules in the continuum with no explicit water, each at 1 mol/L but for water, which is pure. Against eight measured equilibria, ωB97M-V's net reactions are 28 kJ/mol (109%) too favourable for the four in which HF replaces a borate's OH, and 6 (47%) off on average for the rest. Against the NBS tables (Wagman et al., J. Phys. Chem. Ref. Data 11, Suppl. 2, 1982), ωB97M-V in SMD hydrates a lone HF 14 kJ/mol (43%) too weakly, and a water 4 kJ/mol (16%) too strongly, which by itself makes the side with HF too high.", "smiles": "F + O[Si]([SiH3])([SiH3])[SiH3] >> F[Si]([SiH3])([SiH3])[SiH3] + O", "free_energy_at_25_C_kJ_per_mol": {"ωB97M-V": -31.5, "PBE0-D3(BJ)": -28.7, "r²SCAN-D4": -32.1, "LC-ωPBE-D3(BJ)": -29.7, "CCSD(T)": -30.8, "ωB97M-V in C-PCM": -28.6}, "energy_without_thermal_terms_by_ωB97M-V_kJ_per_mol": -39.8}, "other_saddles_or_held_points": {"about": "These are the structures' own B3LYP-D4 energies, with no thermal terms, above the reactants' complex. None is on the paths above.", "list": [{"between": ["the reactants' complex", "an adduct"], "is_a_saddle": true, "energy_kJ_per_mol": 39.5, "changing_bonds_ang": ["Si–F 2.34", "F–H 1.18", "O–H 1.17"]}, {"between": ["the products' complex", "an adduct"], "is_a_saddle": true, "energy_kJ_per_mol": 52.1, "changing_bonds_ang": ["Si–O 4.10"]}]}, "starts_in_the_search": 9640, "series": ["Si–OH, with H or SiH₃ on the centre, in which what changes is the number of SiH₃ groups on the centre", "Si(SiH₃)₃–OH with each etchant"], "structures_ang": {"the separate cluster": ["O 1.769 0.957 -0.796", "Si 0.400 0.199 -0.180", "Si 0.738 -2.098 -0.523", "Si 0.139 0.630 2.121", "Si -1.545 0.896 -1.312", "H 1.812 1.925 -0.749", "H 1.955 -2.570 0.191", "H -0.440 -2.839 0.001", "H 0.890 -2.403 -1.970", "H 1.317 0.153 2.893", "H -0.026 2.088 2.373", "H -1.073 -0.075 2.619", "H -1.761 2.358 -1.143", "H -2.724 0.178 -0.758", "H -1.449 0.602 -2.767"], "the reactants' complex": ["Si -0.475 -3.079 0.947", "Si -1.023 -0.799 1.073", "Si -0.647 0.046 3.237", "Si -3.251 -0.429 0.412", "O 0.026 -0.030 -0.014", "F 1.719 0.881 -3.583", "O 2.786 0.084 0.111", "O 0.126 2.669 -0.329", "O 0.379 -0.807 -2.575", "O 2.441 2.069 -1.410", "H -0.712 -3.598 -0.426", "H -1.323 -3.837 1.903", "H 0.955 -3.287 1.297", "H -0.886 1.515 3.264", "H 0.754 -0.212 3.664", "H -1.573 -0.607 4.199", "H -4.174 -1.126 1.346", "H -3.564 1.025 0.427", "H -3.478 -0.946 -0.964", "H -0.028 0.957 -0.089", "H 2.212 1.680 -2.308", "H 3.228 -0.668 -0.315", "H 1.104 0.127 -3.161", "H 1.832 -0.160 0.162", "H -0.548 3.080 -0.895", "H 0.149 3.204 0.482", "H -0.494 -0.879 -2.994", "H 0.210 -0.545 -1.629", "H 2.682 1.253 -0.801", "H 1.573 2.421 -1.030"], "saddle 1": ["Si 2.536 -2.124 -1.564", "Si 0.952 -0.532 -0.883", "Si 1.673 0.840 0.881", "Si -1.276 -1.261 -1.046", "O 1.048 0.700 -2.221", "F 0.883 -2.102 0.961", "O -0.382 2.658 -1.945", "O -0.550 -1.773 2.795", "O -2.011 0.399 2.568", "O -1.883 2.096 0.251", "H 3.067 -1.774 -2.909", "H 3.668 -2.161 -0.604", "H 1.915 -3.470 -1.635", "H 0.745 0.800 2.033", "H 3.011 0.371 1.326", "H 1.800 2.245 0.412", "H -1.980 -0.475 -2.095", "H -1.291 -2.692 -1.445", "H -2.014 -1.120 0.230", "H -1.827 1.012 3.297", "H 0.191 -1.951 1.828", "H 0.149 3.448 -1.752", "H -1.101 -0.932 2.682", "H -0.940 2.495 -1.134", "H 0.416 1.611 -2.124", "H -1.181 -2.509 2.860", "H -1.897 0.935 1.752", "H 1.020 0.400 -3.147", "H -1.972 2.941 0.723", "H -2.773 1.923 -0.098"], "the products' complex": ["Si 1.287 2.376 -1.343", "Si -0.379 0.884 -2.083", "Si -2.573 1.540 -1.530", "Si 0.052 -1.394 -1.669", "O -0.491 0.925 0.818", "F -0.311 0.965 -3.749", "O 3.394 -0.975 0.308", "O 1.553 -0.194 1.942", "O -2.130 -1.053 1.760", "O 0.160 -2.106 2.897", "H 2.355 1.664 -0.596", "H 0.712 3.426 -0.465", "H 1.908 3.037 -2.524", "H -2.577 2.780 -0.712", "H -3.272 0.469 -0.774", "H -3.338 1.800 -2.781", "H -0.913 -2.209 -2.455", "H 1.426 -1.740 -2.125", "H -0.080 -1.749 -0.237", "H -0.718 1.775 1.227", "H 0.819 0.322 1.457", "H 3.173 -1.785 -0.180", "H -1.166 0.281 1.153", "H 3.546 -0.306 -0.380", "H 2.249 -0.510 1.265", "H 1.073 -1.019 2.338", "H -2.860 -0.812 2.353", "H -2.546 -1.551 1.036", "H 0.366 -2.980 2.529", "H -0.718 -1.859 2.519"]}, "run_times": ["search by a learned potential (OrbMol-v2) plus a model of solvation (30 atoms): 599 s on 32 vCPUs (AMD EPYC).", "convergence of saddles, with the descents to their ends, by B3LYP-D4 in C-PCM water, in PySCF, 6 runs (30 atoms): 434 to 993 s each on 8 vCPUs (AMD EPYC, Intel Xeon).", "relaxation of the lowest candidates by B3LYP-D4 in C-PCM water, in PySCF, 2 runs (30 atoms): 466 to 480 s each on 8 vCPUs (Intel Xeon).", "vibrations by B3LYP-D4 in C-PCM water, in PySCF, 3 runs (30 atoms): 440 to 557 s each on 32 vCPUs (AMD EPYC).", "def2-TZVPD single points in PySCF, in four functionals in SMD water, and in ωB97M-V also in C-PCM and a vacuum, 10 runs (2 to 30 atoms): 11 to 1,145 s each on 4 vCPUs (AMD EPYC, Intel Xeon).", "search by a learned potential (OrbMol-v2) plus a model of solvation, 3 runs (14 to 15 atoms): 19 to 392 s each on 16 vCPUs (AMD EPYC).", "relaxation of the lowest candidates by B3LYP-D4 in C-PCM water, in PySCF, 5 runs (2 to 15 atoms): 12 to 165 s each on 4 vCPUs (AMD EPYC, Intel Xeon).", "vibrations by B3LYP-D4 in C-PCM water, in PySCF, 2 runs (14 to 15 atoms): 125 to 146 s each on 16 vCPUs (AMD EPYC).", "vibrations by B3LYP-D4 in C-PCM water, in PySCF, 3 runs (2 to 15 atoms): 7 to 311 s each on 4 vCPUs (AMD EPYC).", "search by a learned potential (OrbMol-v2) plus a model of solvation, 2 runs (2 to 3 atoms): 10 to 11 s each on 4 vCPUs (AMD EPYC)."]}